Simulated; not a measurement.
{"title": "an adsorbed TiI₂ taking I from the terrace, and leaving as TiI₃, on Ti(0001) with 4 I on the cell's terrace", "sort": "a metal adatom's uptake of a ligand, and its desorption", "process": "chemical etching, by neutral molecules or atoms in a vacuum, with no ions, light or solvent", "equation": "*TiI₂ + *I → TiI₃(g)", "notation": "A star marks an atom or group that is bound to the metal, and (g) one molecule in the gas. The adatom is written with every ligand that touches it, whether or not that also touches the terrace.", "surface": "Ti(0001), with one Ti adatom as *TiI₂, and 4 further I on the terrace in each cell (3.4 per nm²). A learned potential relaxed 240 arrangements, and DFT 3 of the lowest that have just those ligands on the adatom, a further I near it and a whole terrace. The lowest that kept those ligands and the terrace in DFT is used, and another form may be lower.", "series": [{"series": "A metal's adatom takes a ligand from the terrace and desorbs (the element that it takes: I; the atoms of that element that it already has: 2; its other ligands, which are O atoms: 0; the atoms of that element on the cell's terrace: 4)", "what_changes": "the metal and its face", "here": "Ti on Ti(0001)"}, {"series": "A metal's adatom takes a ligand from the terrace and desorbs (the metal and its face: Ti on Ti(0001); the atoms of that element that it already has: 2; its other ligands, which are O atoms: 0; the atoms of that element on the cell's terrace: 4)", "what_changes": "the element that it takes", "here": "I"}, {"series": "A metal's adatom takes a ligand from the terrace and desorbs (the metal and its face: Ti on Ti(0001); the element that it takes: I; its other ligands, which are O atoms: 0; the atoms of that element on the cell's terrace: 4)", "what_changes": "the atoms of that element that it already has", "here": 2}, {"series": "A metal's adatom takes a ligand from the terrace and desorbs (the metal and its face: Ti on Ti(0001); the element that it takes: I; the atoms of that element that it already has: 2; its other ligands, which are O atoms: 0)", "what_changes": "the atoms of that element on the cell's terrace", "here": 4}], "method": {"slab": "The slab was cut from the bulk crystal, with 4 atomic layers. The lowest 2 are held at the bulk's places. For this record DFT relaxed all but the 32 held atoms of the slab's 71 (Ti₆₅I₆), in a periodic cell of 11.71 by 11.71 Å at 120° (1.19 nm²) that is 22.5 Å high.", "dft": "Plane-wave PAW DFT, with a cutoff of 510 eV (around which the plane waves fade out), a 3×3 mesh of k-points centred on Γ, Gaussian smearing of 0.2 eV and a dipole correction. Each gas is one molecule in a box, at the same cutoff. Structures were converged on r²SCAN+rVV10's own forces, to 0.03 eV/Å unless a doubt says otherwise, by our optimiser, in which a learned potential only chooses the next point. Each energy is then a single point with a search for lower electronic states, magnetic ones included. That search keeps the metal's magnetic order.", "search": "Paths were searched with the potential PET-MAD (PET-MAD-S 1.6, learned from r²SCAN without spin), with D3(BJ) added. From 4 choices of reacting atoms it relaxed 381 poses with the bonds half made, tried to climb from 14 of them to saddles, and drove the bonds from 40 other starts, and found 48 paths, repeats included. The choices were of these sorts: with I pulled along the terrace; with I pulled off the terrace. 3 of the lowest paths were then tried in DFT. Each saddle has a negative curvature in DFT, and was followed down on both sides. A lower path, or another reaction altogether, may exist. Beside those counts, a second search from 52 new starts, with another learned potential, offered DFT one further path. A further search with the first potential set a terrace's I down all around the group, and pulled it in from 8 places where it came to rest. That gave no path, or none that looked clearly better, for DFT to follow. Lastly, a learned potential tried 36 hops, turns and uptakes, in search of a lower route, with any minima that the terrace's symmetry or an exchange of like atoms relates taken as one. DFT sized 1 route, by a few steps of relaxation at new minima, and across the proposed modes of new saddles. The record gives the best that DFT then followed, with each saddle converged and followed down on both sides. ", "zero_point_terms": "They are harmonic, from the vibrations of 9 atoms at and around the reacting bonds, with all the others held.", "warnings": "The optimiser's points go through the program's interface for dynamics, which can warn of a trajectory's energy whenever the search jumps to an unrelated structure. A real change of electronic state at a given structure shows against its single point, and is then listed as a doubt."}, "known_errors": ["This sort of step hasn't been checked against measurements. In a related check of 14 measured bonds of H, O, Cl and I atoms to metals, r²SCAN+rVV10 overbound by a mean 12% (28% in the four with a halogen), where RPBE erred by 5%.", "In 25 such steps whose site and path were searched again, from other seeds and harder, the barrier moved by a mean 0.09 eV (16%). It fell by 0.1 to 0.2 eV in four, and rose by 0.1 to 0.5 eV in six. ", "Energies are electronic ones, extrapolated to no smearing, with no zero-point, thermal or entropy terms and no spin–orbit coupling. They hold for this slab and coverage, and the slab's size wasn't varied for this case.", "The adatom stands for one that a step edge, an ion or earlier etching has supplied, and the cost of making it isn't included. Real metals often etch through a thicker reacted layer, or as dimers and trimers, which weren't calculated."], "doubts": ["The leaving molecule has an open shell, for which semilocal DFT without spin–orbit coupling is less sure. That bears only on the energies to the gas."], "reacting_bonds": {"mechanism_searched": "The adatom binds one more I, which may also stay bound to the terrace. The path ends at the adsorbed TiI₃, if that has a minimum, and the desorption is then given only as an energy.", "bonds_to_form": ["Ti65–I68"], "bonds_free_to_break_or_stay": ["Ti54–I68", "Ti55–I68", "Ti59–I68", "Ti60–I68"]}, "outcome": "One saddle was found on the path. The step's largest rise is from the surface before the step to the products apart. At the path's end the new ligand is on 3 terrace atoms.", "values": [{"quantity": "barrier", "definition": "The energy of the saddle less that of the surface before the step.", "eV": {"r²SCAN+rVV10": 0.14, "rev-vdW-DF2": 0.1, "RPBE": 0.08}, "agreement": "The slab's 2 methods with dispersion span 0.04 eV, or 29% of r²SCAN+rVV10's value.", "zero_point_term_to_add_eV": {"r²SCAN+rVV10": 0.0}}, {"quantity": "reverse barrier", "definition": "The energy of the saddle less that of the path's end.", "eV": {"r²SCAN+rVV10": 0.05, "rev-vdW-DF2": 0.09, "RPBE": 0.05}, "agreement": "The slab's 2 methods with dispersion span 0.04 eV.", "zero_point_term_to_add_eV": {"r²SCAN+rVV10": 0.0}}, {"quantity": "largest rise", "definition": "Each method's own largest rise from one state to a later one, between the reactants and the products, among the states that it calculated. In r²SCAN+rVV10 it's from the surface before the step to the products apart.", "eV": {"r²SCAN+rVV10": 5.68, "rev-vdW-DF2": 5.91, "RPBE": 3.63}, "agreement": "The slab's 2 methods with dispersion span 0.23 eV, or 4% of r²SCAN+rVV10's value.", "zero_point_term_to_add_eV": {"r²SCAN+rVV10": -0.02}}, {"quantity": "reaction energy", "definition": "The energy of the products apart less that of the surface before the step. It's negative where the step releases energy. The surface after is the lowest of 3 relaxed forms.", "eV": {"r²SCAN+rVV10": 5.68, "rev-vdW-DF2": 5.91, "RPBE": 3.63}, "agreement": "The slab's 2 methods with dispersion agree on the sign, and span 0.23 eV, or 4% of r²SCAN+rVV10's value. RPBE, without dispersion, has the same sign as r²SCAN+rVV10.", "zero_point_term_to_add_eV": {"r²SCAN+rVV10": -0.02}}, {"quantity": "reaction energy before anything leaves", "definition": "The energy of the path's end less that of the surface before the step. The path's end may not be the adsorbed product's lowest form.", "eV": {"r²SCAN+rVV10": 0.09, "rev-vdW-DF2": 0.02, "RPBE": 0.03}, "zero_point_term_to_add_eV": {"r²SCAN+rVV10": 0.0}}, {"quantity": "desorption energy of what leaves", "definition": "The energy of the products apart less that of the path's end. It includes the surface's relaxation afterwards, and no barrier to it was searched for. The path's end may not be the adsorbed product's lowest form.", "eV": {"r²SCAN+rVV10": 5.59, "rev-vdW-DF2": 5.9, "RPBE": 3.59}, "agreement": "The slab's 2 methods with dispersion agree on the sign, and span 0.31 eV, or 6% of r²SCAN+rVV10's value. RPBE, without dispersion, has the same sign as r²SCAN+rVV10.", "zero_point_term_to_add_eV": {"r²SCAN+rVV10": -0.02}}], "rate_constants": {"about": "log₁₀ of rates in s⁻¹ over one saddle at one site, by harmonic transition-state theory. Each takes its method's energies, and r²SCAN+rVV10's quantum vibrations of the atoms that the zero-point terms cover, with those under 50 cm⁻¹ raised to that. The spread is that of the methods with dispersion. It isn't the whole error, since tunnelling, other paths, anharmonic motion and the other atoms' entropy are left out. None is given where a barrier is too low for the theory, or from a molecule that the method binds by under 3kT. They haven't been checked against measurements, and aren't rates of growth or etching.", "tables": [{"of": "From the surface before the step over the saddle. The products lie above this saddle, so the whole step can be far slower.", "rates": [{"celsius": 25, "log10_per_second": {"r²SCAN+rVV10": 9.9, "rev-vdW-DF2": 10.4, "RPBE": 10.9}, "spread_in_decades": 0.5}, {"celsius": 250, "log10_per_second": {"r²SCAN+rVV10": 10.9, "rev-vdW-DF2": 11.2, "RPBE": 11.4}, "spread_in_decades": 0.3}, {"celsius": 600, "log10_per_second": {"r²SCAN+rVV10": 11.4, "rev-vdW-DF2": 11.6, "RPBE": 11.7}, "spread_in_decades": 0.2}]}, {"of": "Backwards from the path's end over the saddle.", "rates": [{"celsius": 25, "log10_per_second": {"r²SCAN+rVV10": 11.6, "rev-vdW-DF2": 10.9, "RPBE": 11.6}, "spread_in_decades": 0.7}, {"celsius": 250, "log10_per_second": {"r²SCAN+rVV10": 12.0, "rev-vdW-DF2": 11.6, "RPBE": 12.0}, "spread_in_decades": 0.4}, {"celsius": 600, "log10_per_second": {"r²SCAN+rVV10": 12.2, "rev-vdW-DF2": 11.9, "RPBE": 12.2}, "spread_in_decades": 0.3}]}]}, "notes": ["In the surface after the step the other adsorbed I atoms are in the lowest arrangement that was relaxed for this record, so the energies to the gas include their rearranging.", "A separate search found no form of the adsorbed product that lies more than 0.05 eV below the path's end in r²SCAN+rVV10.", "rev-vdW-DF2's values are less sure, since the program warned of the surface after the step and the path's end (unconfirmed state).", "In rev-vdW-DF2 the atoms' moments differ much from r²SCAN+rVV10's in the surface before the step, the surface after the step, the saddle and the path's end.", "In RPBE the atoms' moments differ much from r²SCAN+rVV10's in the surface before the step, the surface after the step, the saddle and the path's end."], "states": {"about": "All of these are r²SCAN+rVV10's, unless a key names another method. An atom's number is its place in the cell, and a bonded neighbour is any atom within about 1.3 times the sum of the covalent radii, which at a saddle can be a mere contact. Energies count from the surface before the step, with any arriving gas far away. An imaginary wavenumber is from DFT's curvature along a direction that the optimiser's model gave, so its size is a lower limit. Bader's charges are left out where their basins were doubtful, and on a slab with covalent bonds between like atoms, where their signs can mislead. Löwdin's are on another scale, and are too positive by the electrons that their orbitals miss, as their mean shows. Atoms' moments are Hirshfeld's. Where a molecule has no bound empty level, its LUMO is a state of its box. A d band's centre is taken from 10 eV below the Fermi level to 5 eV above. The dipole is the whole cell's, and is positive where its positive end is on top.", "in_order": [{"state": "the surface before the step", "is": "a minimum", "energy_eV": 0.0, "lengths_Å": {"Ti65–I68": 4.16, "Ti54–I68": 3.31, "Ti55–I68": 2.81, "Ti59–I68": 2.82, "Ti60–I68": 3.07}, "bonded_neighbours_Å": {"Ti54": "10 Ti at 2.79 to 3.32, I66 2.93, I68 3.31", "Ti55": "9 Ti at 2.72 to 3.13, I68 2.81", "Ti59": "10 Ti at 2.74 to 3.41, I68 2.82", "Ti60": "9 Ti at 2.83 to 3.09, I69 2.92, I68 3.07", "Ti65": "Ti58 2.30, Ti53 3.24, Ti62 3.25, Ti63 3.27, Ti57 3.30, Ti54 3.32, Ti59 3.41, I66 2.82, I67 2.87", "I68": "Ti55 2.81, Ti59 2.82, Ti60 3.07, Ti54 3.31"}, "loewdin_charges_e": {"Ti54": 0.32, "Ti55": 0.21, "Ti59": 0.22, "Ti60": 0.32, "Ti65": 0.39, "I68": -0.19, "mean of all atoms": 0.16}, "moments_muB": {"cell": 10.68, "Ti54": -1.01, "Ti55": -0.84, "Ti59": -0.68, "Ti60": -1.02, "Ti65": 1.32, "I68": -0.11}, "work_function_eV": 3.69, "d_band_centres_from_the_fermi_level_eV": {"Ti54": 0.92, "Ti55": 0.91, "Ti59": 1.01, "Ti60": 0.85, "Ti65": 1.17}, "cell's_moment_by_method_muB": {"r²SCAN+rVV10": 10.7, "rev-vdW-DF2": 8.7, "RPBE": 11.2}, "dipole_e_Å": 0.27}, {"state": "the path's start", "is": "a minimum", "energy_eV": 0.0, "lengths_Å": {"Ti65–I68": 4.16, "Ti54–I68": 3.31, "Ti55–I68": 2.81, "Ti59–I68": 2.82, "Ti60–I68": 3.07}}, {"state": "the saddle", "is": "a saddle", "energy_eV": 0.14, "lengths_Å": {"Ti65–I68": 3.48, "Ti54–I68": 3.14, "Ti55–I68": 2.86, "Ti59–I68": 2.8, "Ti60–I68": 3.56}, "angles_deg": {"Ti54–I68–Ti65": 56, "Ti55–I68–Ti65": 111, "Ti59–I68–Ti65": 61, "Ti60–I68–Ti65": 116}, "imaginary_wavenumber_per_cm": 14, "bonded_neighbours_Å": {"Ti54": "10 Ti at 2.80 to 3.13, I66 2.93, I68 3.14", "Ti55": "9 Ti at 2.81 to 3.12, I68 2.86, I70 3.27", "Ti59": "10 Ti at 2.75 to 3.26, I68 2.80", "Ti60": "9 Ti at 2.81 to 3.07, I69 2.95", "Ti65": "Ti58 2.30, Ti54 3.13, Ti53 3.24, Ti59 3.26, Ti63 3.32, Ti62 3.40, I67 2.82, I66 2.86", "I68": "Ti59 2.80, Ti55 2.86, Ti54 3.14"}, "loewdin_charges_e": {"Ti54": 0.28, "Ti55": 0.27, "Ti59": 0.21, "Ti60": 0.3, "Ti65": 0.4, "I68": -0.21, "mean of all atoms": 0.16}, "moments_muB": {"cell": 10.35, "Ti54": -0.73, "Ti55": -0.8, "Ti59": -0.66, "Ti60": -1.07, "Ti65": 1.24, "I68": -0.07}, "work_function_eV": 3.72, "dipole_e_Å": 0.25, "other_bonds_since_the_reactants": "Ti55–I70 formed, and Ti61–I71 parted"}, {"state": "the path's end", "is": "a minimum", "energy_eV": 0.09, "lengths_Å": {"Ti65–I68": 3.07, "Ti54–I68": 3.01, "Ti55–I68": 2.94, "Ti59–I68": 2.81, "Ti60–I68": 3.96}, "bonded_neighbours_Å": {"Ti54": "10 Ti at 2.84 to 3.08, I66 2.97, I68 3.01", "Ti55": "9 Ti at 2.85 to 3.04, I68 2.94, I70 3.09", "Ti59": "10 Ti at 2.74 to 3.25, I68 2.81", "Ti60": "9 Ti at 2.76 to 3.07, I69 2.87", "Ti65": "Ti58 2.33, Ti54 3.08, Ti59 3.25, Ti53 3.26, Ti63 3.42, I67 2.80, I66 2.95, I68 3.07", "I68": "Ti59 2.81, Ti55 2.94, Ti54 3.01, Ti65 3.07"}, "loewdin_charges_e": {"Ti54": 0.26, "Ti55": 0.28, "Ti59": 0.23, "Ti60": 0.26, "Ti65": 0.42, "I68": -0.19, "mean of all atoms": 0.16}, "moments_muB": {"cell": 9.77, "Ti54": -0.77, "Ti55": -0.95, "Ti59": -0.68, "Ti60": -0.96, "Ti65": 1.16, "I68": -0.07}, "work_function_eV": 3.7, "dipole_e_Å": 0.27, "other_bonds_since_the_reactants": "Ti49–I66, Ti55–I70 and Ti63–I71 formed, and Ti49–I71, Ti51–I67 and Ti61–I71 parted"}, {"state": "the surface after the step", "is": "a minimum", "bonded_neighbours_Å": {"Ti54": "9 Ti at 2.73 to 2.95", "Ti55": "9 Ti at 2.76 to 2.97", "Ti59": "9 Ti at 2.79 to 3.02, I69 2.87", "Ti60": "9 Ti at 2.80 to 3.02, I69 2.87"}, "loewdin_charges_e": {"Ti54": 0.19, "Ti55": 0.22, "Ti59": 0.24, "Ti60": 0.24, "mean of all atoms": 0.17}, "moments_muB": {"cell": 3.93, "Ti54": -1.31, "Ti55": -1.36, "Ti59": -1.17, "Ti60": -1.17}, "work_function_eV": 3.91, "cell's_moment_by_method_muB": {"r²SCAN+rVV10": 3.9, "rev-vdW-DF2": 5.7, "RPBE": 3.9}, "dipole_e_Å": 0.11}, {"state": "the leaving gas", "is": "a molecule of TiI₃", "lengths_Å": {"Ti65–I68": 2.56}, "bonded_neighbours_Å": {"Ti65": "I67 2.56, I66 2.56, I68 2.56", "I68": "Ti65 2.56"}, "bader_charges_e": {"Ti65": 1.51, "I68": -0.5}, "loewdin_charges_e": {"Ti65": 0.9, "I68": -0.25, "mean of all atoms": 0.04}, "moments_muB": {"molecule": 1.0, "Ti65": 1.11}, "homo_lumo_gap_eV": {"r²SCAN+rVV10": 1.87}}]}, "structures": {"about": "Positions in Å of the reacting groups and the atoms that hold them, with the vacuum along +z. The minima and saddles are r²SCAN+rVV10's. The slab is periodic in its plane, so two bonded atoms may be printed a cell apart.", "the path's start": "Ti49 1.56 0.98 12.87; Ti51 10.21 5.96 13.17; Ti53 4.48 1.08 13.07; Ti54 3.06 3.51 13.23; Ti55 1.39 5.89 12.90; Ti57 7.24 0.94 12.92; Ti58 5.89 3.40 12.45; Ti59 4.52 5.87 12.94; Ti60 2.84 8.37 13.17; Ti62 8.76 3.32 13.02; Ti63 7.27 5.81 12.96; Ti65 6.01 3.39 14.75; I66 3.71 2.08 15.71; I67 8.43 4.78 15.46; I68 2.92 6.12 15.25", "the saddle": "Ti49 1.56 0.83 13.13; Ti51 10.18 5.79 12.90; Ti53 4.48 1.01 12.98; Ti54 2.95 3.53 13.14; Ti55 1.35 5.99 13.09; Ti57 7.19 0.99 12.96; Ti58 5.83 3.41 12.46; Ti59 4.47 5.88 12.91; Ti60 2.93 8.52 13.12; Ti62 8.66 3.40 13.19; Ti63 7.23 5.85 13.09; Ti65 5.63 3.46 14.75; I66 3.39 1.85 15.50; I67 7.98 4.69 15.71; I68 3.09 5.76 15.35", "the path's end": "Ti49 1.52 0.83 13.08; Ti51 10.23 5.76 12.83; Ti53 4.49 0.95 12.94; Ti54 2.90 3.43 13.13; Ti55 1.42 5.96 13.14; Ti57 7.20 1.00 13.00; Ti58 5.80 3.41 12.50; Ti59 4.43 5.87 12.94; Ti60 2.95 8.52 13.02; Ti62 8.64 3.48 13.16; Ti63 7.23 5.92 13.23; Ti65 5.49 3.43 14.81; I66 3.27 1.59 15.43; I67 7.92 4.40 15.79; I68 3.18 5.37 15.41"}, "notes_on_the_results": {"doubts": ["This slab's lowest state is magnetic in r²SCAN+rVV10, and more weakly so in RPBE, which wasn't checked against a measurement."]}, "run_times": ["search for an adatom's site with the learned potential PET-MAD and D3(BJ), 2 runs (71 atoms): 600 to 725 s each on 16 vCPUs (AMD EPYC).", "r²SCAN+rVV10 relaxation, with the learned potential PET-MAD choosing the steps, 12 runs (67 to 71 atoms): 428 to 1,557 s each on 32 vCPUs (AMD EPYC, AMD EPYC 9755, Intel Xeon).", "r²SCAN+rVV10 single point, with a search for lower electronic states, 16 runs (67 to 71 atoms): 313 to 1,194 s each on 32 vCPUs (AMD EPYC, AMD EPYC 9755, Intel Xeon, Intel Xeon 6975P-C).", "r²SCAN+rVV10 relaxations of a molecule in the DFT code, from several shapes and spins (4 atoms): 459 s on 8 vCPUs (Intel Xeon).", "starts for a second search with the learned potential PET-MAD and D3(BJ), 2 runs (71 atoms): 218 to 219 s each on 8 vCPUs (AMD EPYC).", "searches for saddles and their ends with a learned potential, and not DFT, 7 runs (71 atoms): 3 to 17 s each on one shared H100.", "single points on a second search's paths with the learned potential PET-MAD and D3(BJ), 2 runs (71 atoms): 30 to 41 s each on 4 vCPUs (Intel Xeon).", "search for the step's paths with the learned potential PET-MAD and D3(BJ), 2 runs (71 atoms): 271 to 918 s each on 16 vCPUs (AMD EPYC, Intel Xeon).", "r²SCAN+rVV10 search for saddles and their ends in the DFT code, with the learned potential PET-MAD choosing the steps, 2 runs (71 atoms): 7,431 to 8,141 s each on 32 vCPUs (AMD EPYC 9755, Intel Xeon).", "relaxations with the learned potential PET-MAD and D3(BJ) (67 atoms): 258 s on 8 vCPUs (AMD EPYC).", "r²SCAN+rVV10 relaxation of a molecule in the DFT code, with the learned potential PET-MAD choosing the steps, 2 runs (4 atoms): 63 to 197 s each on 8 vCPUs (AMD EPYC, Intel Xeon).", "r²SCAN+rVV10 single point of a molecule in the DFT code, with a search for lower electronic states, 2 runs (4 atoms): 47 to 61 s each on 8 vCPUs (AMD EPYC, AMD EPYC 9755).", "rev-vdW-DF2 single point of a molecule in the DFT code, with a search for lower electronic states (4 atoms): 75 s on 8 vCPUs (Intel Xeon).", "RPBE single point of a molecule in the DFT code, with a search for lower electronic states (4 atoms): 47 s on 8 vCPUs (Intel Xeon).", "rev-vdW-DF2 single point, with a search for lower electronic states, 2 runs (71 atoms): 739 to 1,601 s each on 32 vCPUs (Intel Xeon).", "RPBE single point, with a search for lower electronic states, 2 runs (71 atoms): 344 to 648 s each on 32 vCPUs (AMD EPYC 9755, Intel Xeon).", "rev-vdW-DF2 single points on 3 structures in the DFT code, with a search for lower electronic states, 2 runs (71 atoms): 1,552 to 3,701 s each on 32 vCPUs (Intel Xeon, Intel Xeon 6975P-C).", "RPBE single points on 3 structures in the DFT code, with a search for lower electronic states, 2 runs (71 atoms): 622 to 1,307 s each on 32 vCPUs (AMD EPYC, AMD EPYC 9755).", "r²SCAN+rVV10 force constants by finite differences in the DFT code, 7 runs (67 to 71 atoms): 1,381 to 3,478 s each on 32 vCPUs (AMD EPYC, AMD EPYC 9755, Intel Xeon, Intel Xeon 6975P-C, Intel Xeon Platinum 8375C).", "r²SCAN+rVV10 force constants by finite differences in the DFT code (4 atoms): 447 s on 8 vCPUs (Intel Xeon).", "search for paths from an adatom's other sides with the learned potential PET-MAD and D3(BJ) (71 atoms): 488 s on 16 vCPUs (AMD EPYC).", "relaxations with a learned potential, and not DFT (71 atoms): 1 s on one shared H100.", "r²SCAN+rVV10 rough relaxation of a proposed saddle across its mode in the DFT code, with the learned potential PET-MAD choosing the steps, 2 runs (71 atoms): 524 to 890 s each on 32 vCPUs (AMD EPYC 9755).", "r²SCAN+rVV10 rough relaxation of a proposed minimum in the DFT code, with the learned potential PET-MAD choosing the steps (71 atoms): 926 s on 32 vCPUs (AMD EPYC 9755)."]}